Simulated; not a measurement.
{"formula": "RbTiO(PO4)", "space_group": "Pna2_1", "property": "the elastic constants, and the bulk, shear and Young's moduli, in a hybrid", "method": {"name": "small strains in a hybrid, starting from the crystal as relaxed in PBE0", "program": "dft", "run_in": "PBE0", "as_run": ["The DFT code strained the relaxed crystal in PBE0. Its stresses are corrected for a coarse k-mesh by runs of r²SCAN."], "in_general": "The crystal is strained slightly along each independent direction, in the hybrid that relaxed it and its own magnetic order. Each cell's atoms are relaxed on a coarse k-mesh, and r²SCAN's change of stress on a fine one corrects for that, except in a magnetic or correlated insulator, or where a strain nearly closes r²SCAN's gap. The moduli are Hill's means at 0 K. The DFT code relaxes the crystal and each strained cell's atoms, and gives the stresses. Our own scripts combine them and fit the constants."}, "notes": ["The DFT code strained the relaxed crystal in PBE0. Its stresses are corrected for a coarse k-mesh by runs of r²SCAN."], "structure": {"cell": {"a": 12.985, "b": 6.52, "c": 10.547}, "sites": [["Rb", "4a", 0.106, 0.1922, 0], ["Rb", "4a", 0.1168, 0.7831, 0.2502], ["Ti", "4a", 0.1293, 0.4989, 0.5709], ["Ti", "4a", 0.2473, 0.7642, 0.8198], ["P", "4a", 0.0001, 0.3362, 0.3142], ["P", "4a", 0.18, 0.0026, 0.562], ["O", "4a", 0.0147, 0.4808, 0.4261], ["O", "4a", 0.0151, 0.5371, 0.6917], ["O", "4a", 0.0955, 0.8009, 0.8358], ["O", "4a", 0.0973, 0.2047, 0.2929], ["O", "4a", 0.1141, 0.1924, 0.5906], ["O", "4a", 0.1145, 0.8131, 0.5323], ["O", "4a", 0.2212, 0.4573, 0.4317], ["O", "4a", 0.2228, 0.5504, 0.6842], ["O", "4a", 0.2491, 0.4586, 0.1757], ["O", "4a", 0.2498, 0.5439, 0.9461]], "relaxed_in": "PBE0", "starting_structure": "a measured one from the Crystallography Open Database"}, "values": {"bulk_modulus_in_GPa": 88, "shear_modulus_in_GPa": 55, "Young's_modulus_in_GPa": 136}, "notes_on_the_results": {"notes": ["Elastic constants in GPa (atoms relaxed under strains of about 1%, x along a and y in the plane of a and b): C₁₁ = 164, C₁₂ = 45.7, C₁₃ = 48.9, C₂₂ = 162, C₂₃ = 57.9, C₃₃ = 165, C₄₄ = 57.0, C₅₅ = 55.3, C₆₆ = 48.4.", "A polycrystal, by Hill's mean: bulk modulus 88.3 GPa, shear modulus 54.5 GPa, Young's modulus 136 GPa, Poisson's ratio 0.24.", "Held at the hybrid's lattice and not its own, and with its atoms relaxed, r²SCAN gives a bulk modulus of 90.1 GPa and a shear modulus of 55.3 GPa."]}, "run_times": {"this_calculation": ["r²SCAN relaxation in a fixed cell for the elastic constants, 7 runs (64 atoms, 24 k-points): from 79 s to 4.3 min (both of those: 7 steps) on 16 vCPUs, summing to 14 min.", "PBE0 relaxation in a fixed cell for the elastic constants, 6 runs (64 atoms, 2 k-points): from 25 s (5 steps) to 54 s (6 steps) on 16 vCPUs (AMD EPYC), summing to 3.6 min.", "r²SCAN single point for the elastic constants, 6 runs (64 atoms, 2 k-points): 21 to 24 s each on 4 vCPUs (AMD EPYC), summing to 2.2 min.", "r²SCAN single point for the elastic constants, 6 runs (64 atoms, 24 k-points): 20 to 31 s each on 16 vCPUs, summing to 2.5 min.", "Together these used 5.6 vCPU-hours."]}}